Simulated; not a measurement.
{"molecule": "BiBr3", "what": "The cross section and rate for the ionisation of bismuth tribromide by electrons, with its polarisability, in the gas", "formula": "BiBr3", "about": "Each species is calculated as one molecule in vacuum, in its lowest form found. Molecules are chosen to fill series, and some have never been made.", "series": ["The ions of MBr3, in the gas", "The ions of BiX3, in the gas", "The ions of BiBrₙ, in the gas"], "method": {"structure": "The lowest form found of the neutral, a singlet, from starts that the learned potential OrbMol-v2 proposed. It was relaxed in ωB97X-D3(BJ), in PySCF.", "cross_section": "The binary-encounter-Bethe (BEB) model of Kim and Rudd (Phys. Rev. A 50, 3954), a formula with no fitted constant, on the binding and kinetic energies of Hartree–Fock orbitals from PySCF 2.15.1. Those are in def2-TZVP. The level with the largest share (92%) of the orbital that ωB97X-D3(BJ)'s ion lacks is moved to ωB97M-V's vertical ionisation energy, as is any that lies above that, and the others keep Hartree–Fock's energies, which are often too deep. The rates depend strongly on those levels, so they're rougher than the peak. It's the total over all the ions that a collision gives, but leaves out excitation followed by autoionisation. Orbitals of like energies are listed together. Atoms beyond Ne have that basis uncontracted, and SBKJC core potentials, after Huo and Kim (Chem. Phys. Lett. 319, 576). Ionisation from those cores is left out.", "on_G₀W₀'s_levels": "The same sum, on ωB97X-D3(BJ)'s orbitals in that basis, with their binding energies from PySCF's G₀W₀ (density-fitted, by analytic continuation), and with no level moved. Each estimates a band of the photoelectron spectrum, without spin–orbit coupling, though beyond about 20 eV a real band often breaks up into satellites. Levels that DFT puts deeper than 40 eV only keep DFT's energies, and are marked so. A level's make-up is Löwdin's, in the free atoms' orbitals.", "dipole_and_polarisability": "ωB97M-V without its VV10 term, in PySCF, with all electrons in x2c-TZVPPall and diffuse functions. The polarisability is the electronic part alone, from the dipole in small static fields."}, "checks_against_measurements": ["On 13 measured peak cross sections of main-group molecules (etchants, CO2 and halides of Si, Ga, Ge and Sn), BEB on Hartree–Fock's levels is off by a mean of 1.54 Å² (20.6%), and it misses the limits that were set beforehand (20% in values, 50% in their differences, and 85% of those with the right sign). Its mean signed error is -9.8%, and its largest is 3.71 Å². Its differences between related molecules are 38% off, and 10 of the 11 that are clearly not zero have the right sign. On those 13, BEB on G₀W₀'s levels is off by 22.7%, and misses the limits too. On 7 more (alcohols, oxides of nitrogen and C2H2), which are too few to judge, the two are off by 12.5% and 20.6%, or 16.1% and 19.5% with a rough value for SiMe4.", "The rates, and the cross sections away from the peak, aren't checked.", "On 240 measured photoelectron bands up to 20 eV, of 50 small closed-shell molecules with no metal (matched in order), G₀W₀ is off by a mean of 0.24 eV (1.6%) and at most 1.0 eV, which passes the limit of 3% that was set beforehand. On 58 measured first bands of closed shells, many with heavy atoms, G₀W₀ is off by a mean of 0.15 eV (1.3%) and at most 0.5 eV, which passes the limit of 3% that was set beforehand. Radicals' aren't checked.", "On 16 measured polarisabilities (of hydrides, halides, three metallocenes and OsO4), ωB97M-V is off by a mean of 0.31 Å³ (3.6%), which passes the limit of 6% that was set beforehand, as do its trends. It had no case like this one, so this counts as unchecked."], "vertical_ionisation_energy_eV": {"ωB97M-V": 10.06, "PBE0-D3(BJ)": 9.85, "r²SCAN-D4": 9.74, "B2GP-PLYP-D3(BJ)": 9.96, "CCSD(T)": 10.01}, "Hartree–Fock_orbitals_[binding_eV,kinetic_eV,electrons]": [[10.5, 17.7, 2, "moved to the ionisation energy"], [11.2, 18.7, 6], [11.9, 17.1, 4], [12.9, 14.3, 2], [13.5, 15.5, 4], [20.9, 12.0, 2], [27.8, 13.3, 4], [28.9, 11.0, 2]], "BEB_cross_section_Å²": {"12 eV": 0.677, "15 eV": 3.55, "20 eV": 7.87, "30 eV": 12.7, "50 eV": 15.9, "70 eV": 15.9, "100 eV": 14.8, "200 eV": 10.9, "500 eV": 6.03, "1000 eV": 3.57}, "its_peak": {"eV": 60, "Å²": 16.1}, "BEB_rate_coefficient_for_Maxwellian_electrons_m³_per_s": {"kT = 2 eV": {"value": 4.9e-16, "with_the_methods'_highest_and_lowest_ionisation_energies": [4.9e-16, 5.3e-16]}, "kT = 3 eV": {"value": 4.3e-15, "with_the_methods'_highest_and_lowest_ionisation_energies": [4.3e-15, 4.4e-15]}, "kT = 5 eV": {"value": 2.7e-14, "with_the_methods'_highest_and_lowest_ionisation_energies": [2.7e-14, 2.8e-14]}, "kT = 10 eV": {"value": 1.3e-13, "with_the_methods'_highest_and_lowest_ionisation_energies": [1.3e-13, 1.3e-13]}}, "on_G₀W₀'s_levels": {"G₀W₀_levels_[binding_eV,kinetic_eV,electrons,make-up]": [[10.2, 18.3, 2, "78% Br 4p"], [10.6, 18.9, 6, "99% Br 4p"], [11.1, 17.2, 4, "99% Br 4p"], [12.1, 14.1, 2, "68% Br 4p, 27% Bi 6p"], [12.8, 15.4, 4, "72% Br 4p, 23% Bi 6p"], [19.2, 12.5, 2, "59% Bi 6s, 22% Br 4s"], [23.9, 13.5, 4, "92% Br 4s"], [24.8, 10.7, 2, "73% Br 4s, 21% Bi 6s"]], "BEB_cross_section_Å²": {"12 eV": 1.21, "15 eV": 4.65, "20 eV": 9.28, "30 eV": 14.6, "50 eV": 17.8, "70 eV": 17.6, "100 eV": 16.2, "200 eV": 11.9, "500 eV": 6.53, "1000 eV": 3.85}, "its_peak": {"eV": 58, "Å²": 17.9}, "BEB_rate_coefficient_for_Maxwellian_electrons_m³_per_s": {"kT = 2 eV": 6.8e-16, "kT = 3 eV": 5.5e-15, "kT = 5 eV": 3.3e-14, "kT = 10 eV": 1.5e-13}, "agreement": "Its first level, at 10.20 eV, is within 1% of ωB97M-V's vertical ionisation energy without its spin–orbit shift. Its peak is 11% above that on Hartree–Fock's levels, and its rate at kT = 3 eV is 29% above theirs."}, "in_ωB97M-V": {"dipole_moment_D": 3.3, "mean_polarisability_Å³": 16.9}, "atoms_in_ωB97X-D3(BJ)_Å": "Bi 0.000 0.000 0.000; Br 2.089 -1.326 -0.615; Br 1.111 2.270 0.337; Br -0.135 -0.678 2.454", "run_times": ["ωB97X-D3(BJ) relaxations of a neutral species, with its vibrations, and its single points in four functionals and with spin–orbit coupling, and its ions at that structure, its Hartree–Fock orbitals and its dipole in small fields, in PySCF (4 atoms): 665 s on 8 vCPUs (AMD EPYC).", "ωB97X-D3(BJ) single points of a neutral and its cation, with the neutral's Hartree–Fock orbitals and G0W0 levels, in PySCF (4 atoms): 134 s on 4 vCPUs (AMD EPYC)."]}